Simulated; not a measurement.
{"formula": "AgGaSiS4", "space_group": "I-4", "property": "point defect", "of": {"defect": "Si on Ga's site"}, "method": {"name": "r²SCAN supercell at one k-point, searched from several starting structures in PBEsol, corrected for its size, and set against HSE06's band edges", "program": "VASP 6.6.1, with our DFT code for the band edges and the permittivity, and pydefect 0.10.1 for the correction"}, "notes": ["Charges from +1 to −1 were calculated, in a supercell of 56 atoms whose images lie 11.5 Å apart. There, at one mean-value k-point, away from Γ, VASP relaxed nine defect structures with PBEsol, and then, with r²SCAN, the best at each charge that the defect held. A relaxation stops, often at its first step in the second functional, once it is predicted to gain under 4 meV more in the first or 8 meV in the second, and that gain is counted. One that runs out of steps may have up to 50 meV left. The size correction (after Kumagai and Oba) uses a static permittivity of 8.1 to 8.2 by axis.", "The remaining notes are on the crystal's structure and ground state.", "r²SCAN puts Cu's and Ag's filled d levels too high, so such a compound's gap is typically 0.6 to 1.1 eV too narrow, and can close."], "caution": "Some of these results are doubtful; see the notes after them.", "values": {"host_band_gap_eV": 3.56, "stable_charges": null, "transition_levels": [{"charges": "+1/0", "above_valence_band_eV": null, "below_conduction_band_eV": null}, {"charges": "0/-1", "above_valence_band_eV": null, "below_conduction_band_eV": null}], "formation_energy_with_fermi_level_at_valence_band_top_eV": {"+1": -0.94, "0": null, "-1": 4.73}, "formation_energy_with_fermi_level_in_mid_gap_eV": null, "growth_for_these_energies": {"favours_the_defect": "most", "chemical_potentials_from_elements_at_0_K_eV": {"Si": -0.32, "Ga": -0.57}, "in_equilibrium_with": ["elemental Ag", "solid SiS₂ from the Materials Project", "solid AgGaS₂ from the Materials Project"]}, "opposite_growth": {"chemical_potentials_from_elements_at_0_K_eV": {"Si": -2.28, "Ga": -2.03}, "in_equilibrium_with": ["elemental S", "solid SiS₂ from the Materials Project", "solid Ga₂S₃ from the Materials Project"], "adds_to_formation_energy_eV": 0.5}, "unpaired_electrons": {"+1": 0, "0": 1, "-1": 0}}, "structure": {"cell": {"a": 5.735, "c": 9.425}, "sites": [["Ag", "2a", 0, 0, 0], ["Ga", "2b", 0, 0, 0.5], ["Si", "2c", 0, 0.5, 0.25], ["S", "8g", 0.2093, 0.253, 0.3617]], "relaxed_in": "r²SCAN", "starting_structure": "a calculated one from the Alexandria database"}, "ground_state": {"method": "r²SCAN", "program": "our DFT code", "energy_above_hull_meV_per_atom": 0, "magnetic_order": "none"}, "notes_on_the_results": {"notes": ["Aligned by the mean electrostatic potential, HSE06's valence-band top lies 0.53 eV below r²SCAN's, and its conduction-band bottom 0.21 eV above r²SCAN's, whose gap is 2.82 eV with the supercell's settings. Unless it is said below, a deep level stays put while those edges move, so its depth changes by that edge's shift.", "At a charge of +1, it has 4 S at 2.15 Å, where Ga had 4 S at 2.29 Å. At a charge of −1, it has 3 S at 2.27 to 2.31 Å, where Ga had 4 S at 2.29 Å (of which 1 S is now 3.09 Å away), and one S atom has moved 1.1 Å away from the defect's site. At a charge of 0 the defect has the localised electron. 31% of its orbital is on one Si, with 44% in all on three S nearby. The Si's 4 bonds to S, of 2.15 Å, lengthen by between 0.08 and 0.28 Å.", "The following capture's numbers are only for information, and aren't settled, since the energy of one of its two charges isn't. At a charge of 0 the defect can capture a hole from the valence-band top, which frees 2.74 eV. The atoms then move, by 5.0 amu^½ Å in mass-weighted distance, and give 1.07 eV to phonons, so the emission peaks at 1.68 eV. Of that relaxation, 0.11 eV is the correction for the cell's size, mostly for the ions' polarisation beyond it. The motion and its forces are only those within the cell. By the forces that set off that motion, the phonons' mean energy is 34 meV, and so the Huang–Rhys factor is 31. That makes the band 0.45 eV wide at half its height in the cold, and 0.59 eV at 300 K. The two states' parabolas cross 0.66 eV up, which is the classical barrier to capture without light. Any error in HSE06's gap passes into these energies.", "At a charge of 0 the electron is loosely trapped. In our tests such ones came out up to 1.1 eV deeper than in HSE06, so that charge's energy and levels aren't settled. That charge may be the lowest in mid-gap, so the energy there isn't settled.", "These numbers aren't settled, and are only for information. The charges that came out stable are +1, 0 and −1. With the Fermi level at the valence-band top, the formation energy came out at 1.80 eV at a charge of 0. A localised carrier's energy is from an orbital of the distorted cell without it, and moves with its band edge from r²SCAN to HSE06. Counted from the valence-band top, the runs put the level (+1/0) at 2.74 eV and the level (0/−1) at 2.93 eV. In mid-gap the formation energy came out at 0.83 eV.", "With the Fermi level less than 0.94 eV above the valence-band top its energy is below zero, so it would form until it had pushed the Fermi level back.", "Only the nearest neighbours are listed, so longer bonds may be left out. HSE06 often makes so wide a gap too narrow, by a few tenths of an eV or, in the widest, by over 2 eV, so levels may lie further from one edge or both than is given, and one just inside the true gap may be missed. The edges' error also passes into the formation energies of charged states, and of those with a shallow or localised carrier."], "on_the_method": {"known_error": "This sort of defect wasn't checked systematically, but donors' levels deeper than 0.1 eV were 0.4 eV from measured ones on average, and anion vacancies' 0.6 eV; formation energies were 0.5 eV off for Schottky and Frenkel pairs, nearly all in halides, and a like calculation of neutral oxygen vacancies was 0.8 eV off."}}, "run_times": {"this_property": ["Our DFT code, r²SCAN single point (7 atoms, 4×4×4 k-mesh): 6 s on 4 vCPUs (AMD EPYC).", "Our DFT code, HSE06 single point with band energies (7 atoms, 4×4×4 k-mesh, bands at 3 k-points): 27 s on 16 vCPUs (AMD EPYC).", "Our DFT code, r²SCAN single point with band energies (7 atoms, 5×5×5 k-mesh, bands at 4 k-points): 7 s on 4 vCPUs (AMD EPYC).", "Our DFT code, r²SCAN DFPT Γ-point phonons, permittivity and Born charges with their ground state (7 atoms, 4×4×4 k-mesh, further k-points of its own for the field's response): 15 s on 16 vCPUs (AMD EPYC).", "pydefect, finite-size charge corrections, 15 runs: 2 s each on 4 vCPUs (Intel Xeon), summing to 30 s.", "Its runs, timed or not, include those on the perfect crystal, and any on an element, but not those behind its hull of competing phases."]}}